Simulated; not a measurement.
{"formula": "Li8TaNb7O24", "space_group": "R3", "property": "point defect", "of": {"defect": "Li on Ta's site"}, "method": {"name": "HSE06 supercell at one k-point, with the atoms relaxed from where r²SCAN left them after a search in PBEsol, and corrected for its size, with r²SCAN's changes of energy in a larger supercell of 160 atoms", "program": "VASP 6.6.1, with our DFT code for the band gap and the permittivities, and pydefect 0.10.1 for the correction", "known_error": "This sort of defect wasn't checked systematically, but donors' levels deeper than 0.1 eV were 0.3 eV from measured ones on average, and anion vacancies' 0.5 eV; those tests had no larger supercell and no relaxation in the hybrid."}, "notes": ["Charges from +4 to −4 were calculated, in a supercell of 80 atoms whose images lie 10.3 Å apart. There, at one mean-value k-point, away from Γ, VASP relaxed 57 defect structures with PBEsol, and then, with r²SCAN, the best at each charge that the defect held. A relaxation stops, often at its first step in the second functional, once it is predicted to gain under 4 meV more in the first or 8 meV in the second, and that gain is counted. One that runs out of steps may have up to 50 meV left. The size correction (after Kumagai and Oba) uses a static permittivity of 25 to 40 by axis.", "But for a few atoms, the crystal's cell is nearly 4 copies of a smaller one. The smaller cell's bands and phonon branches are folded into this one's zone, so a gap may be direct, or a state or mode lie at Γ, only by that folding.", "The remaining notes are on the crystal's structure and ground state.", "In a wide-gap oxide of Ti, V, Nb, Ta, Mo or W, the gap in r²SCAN is typically 0 to 15% below the measured edge of absorption, by our tests."], "caution": "Some of these results are doubtful; see the notes after them.", "values": {"host_band_gap_eV": 5.13, "stable_charges": null, "transition_levels": [{"charges": "+4/+3", "above_valence_band_eV": 0.21, "below_conduction_band_eV": 4.92}, {"charges": "+3/+2", "above_valence_band_eV": 0.77, "below_conduction_band_eV": 4.35}, {"charges": "+2/+1", "above_valence_band_eV": 1.15, "below_conduction_band_eV": 3.98}, {"charges": "+1/0", "above_valence_band_eV": 1.67, "below_conduction_band_eV": 3.45}, {"charges": "0/-1", "above_valence_band_eV": 1.88, "below_conduction_band_eV": 3.25}, {"charges": "-1/-4", "above_valence_band_eV": null, "below_conduction_band_eV": null}]}, "structure": {"cell": {"a": 10.274, "c": 13.874}, "sites": [["Li", "3a", 0, 0, 0], ["Li", "3a", 0, 0, 0.4978], ["Li", "9b", 0.0001, 0.4999, 0.4984], ["Li", "9b", 0.1666, 0.8326, 0.3323], ["Ta", "3a", 0, 0, 0.7836], ["Nb", "3a", 0, 0, 0.2802], ["Nb", "9b", 0.0021, 0.5017, 0.281], ["Nb", "9b", 0.1666, 0.8334, 0.1135], ["O", "9b", 0.0222, 0.1717, 0.2171], ["O", "9b", 0.022, 0.3508, 0.7168], ["O", "9b", 0.0225, 0.6721, 0.2174], ["O", "9b", 0.0237, 0.8515, 0.7173], ["O", "9b", 0.1494, 0.4777, 0.217], ["O", "9b", 0.1497, 0.6719, 0.7173], ["O", "9b", 0.1616, 0.0185, 0.8834], ["O", "9b", 0.1615, 0.1445, 0.3839]], "relaxed_in": "r²SCAN", "starting_structure": "an ordered model of a disordered alloy, made by putting other elements into a structure from the Materials Project or the Crystallography Open Database and relaxing it with the learned potential PET-OMat"}, "ground_state": {"method": "r²SCAN", "program": "our DFT code", "energy_above_hull_meV_per_atom": 0, "magnetic_order": "none"}, "notes_on_the_results": {"notes": ["VASP then relaxed the perfect cell and ten of the defect's structures in HSE06, on the same lattice. The perfect cell's atoms moved by up to 0.03 Å, which gained 0.15 eV, and the defect's structures were given the same moves beforehand. The valence-band top is the perfect cell's highest level, moved by r²SCAN's step from its k-point to the true top. The gap of 5.13 eV is HSE06's by our DFT code on r²SCAN's structure, plus the 0.09 eV by which relaxing widened it at the cell's k-point. These values leave out spin–orbit coupling, which narrows the ground state's gap by 0.05 eV.", "The study in r²SCAN has these doubts. The closed shell at a charge of −2 came out unstable beside a stable open one, from whose structure it wasn't started. So a lower form or spin of it may have been missed, and its energy and levels aren't settled. The hybrid started only from its structures, so a level beside a charge of −2 isn't settled here either.", "With r²SCAN, VASP also relaxed the states that are stable or nearly so in a larger supercell, of 160 atoms whose images lie 12.7 Å apart, and corrected them likewise. That changed their energies by +0.66 eV at +4, +0.52 eV at +3, +0.27 eV at +2, +0.14 eV at +1, +0.05 eV at 0, +0.03 eV at −1, +0.06 eV at −2, +0.10 eV at −3 and +0.11 eV at −4. HSE06 wasn't run in that cell, and its energies at those charges are given the same changes. A still larger cell might move a level by up to as much again, either way.", "As the Fermi level rises through the gap, the defect's charge seems to go from +4 to +3, then +2, then +1, then 0, then −1, then −4. (+4/+3) lies 0.21 eV above the valence-band top and 4.92 eV below the conduction-band bottom. (+3/+2) lies 0.77 eV above the valence-band top and 4.35 eV below the conduction-band bottom. (+2/+1) lies 1.15 eV above the valence-band top and 3.98 eV below the conduction-band bottom. (+1/0) lies 1.67 eV above the valence-band top and 3.45 eV below the conduction-band bottom. (0/−1) lies 1.88 eV above the valence-band top and 3.25 eV below the conduction-band bottom. (−1/−4) isn't settled, and came out 2.12 eV above the valence-band top and 3.00 eV below the conduction-band bottom. It takes more than one electron at once (negative U), and there the charge −2 lies 0.78 eV higher and −3 lies 0.50 eV higher.", "Counting from the valence-band top, the study from r²SCAN's energies, in HSE06's gap of 5.04 eV on r²SCAN's structure, has (+4/+3) at 0.75 eV; (+3/+2) at 0.88 eV; (+2/+1) at 1.14 eV; (+1/0) at 1.65 eV; (0/−1) at 1.78 eV; (−1/−4) at 2.03 eV. Not all of that study's levels are settled.", "At a charge of −4, it has 6 O at 2.03 to 2.24 Å, where Ta had 6 O at 1.89 to 2.09 Å. At a charge of −1, with one unpaired electron and 95% of the atoms' spin on two O, it has 5 O at 1.90 to 2.04 Å, where Ta had 6 O at 1.89 to 2.09 Å (of which 1 O is now 2.46 Å away), and lies 0.5 Å off the site, and one O atom has moved 1.0 Å off its site. At a charge of 0, it has 4 O at 1.81 to 1.91 Å, where Ta had 6 O at 1.89 to 2.09 Å (of which 2 O are now 2.22 to 2.47 Å away), and lies 0.6 Å off the site, and one O atom has moved 1.6 Å off its site. At a charge of +1, with one unpaired electron and 93% of the atoms' spin on three O, it has 4 O at 1.77 to 2.00 Å, where Ta had 6 O at 1.89 to 2.09 Å (of which 2 O are now 2.26 to 2.63 Å away), and lies 0.8 Å off the site, and one O atom has moved 1.7 Å off its site. At a charge of +2, with two unpaired electrons and 59% of the atoms' spin on two O, it has 4 O at 1.82 to 2.02 Å, where Ta had 6 O at 1.89 to 2.09 Å (of which 2 O are now 2.26 to 2.64 Å away), and lies 0.8 Å off the site, and one O atom has moved 1.7 Å off its site.", "At a charge of −2 it can rearrange, but the best such structure that was found misses being stable by 0.78 eV where it comes nearest: it has 5 O at 1.91 to 2.01 Å, where Ta had 6 O at 1.89 to 2.09 Å (of which 1 O is now 2.38 Å away), and lies 0.3 Å off the site, and one O atom has moved 0.9 Å off its site.", "The defect's own relaxation in HSE06 gained 0.15 eV at +4, 0.17 eV at +3, 0.06 eV at +2, 0.04 eV at +1, 0.04 eV at 0, 0.02 eV at −1, 0.03 eV at −2, 0.04 eV at −3 and 0.02 eV at −4.", "At a charge of 0 the defect can capture an electron from the conduction-band bottom, which frees 3.25 eV. Its luminescence isn't settled, since with the atoms held the charge of −1 didn't stay on the defect, so these numbers are only for information. The atoms then move, by 5.9 amu^½ Å in mass-weighted distance, and give 3.14 eV to phonons, so the emission peaks at 0.11 eV. Of that relaxation, 0.25 eV is the correction for the cell's size, mostly for the ions' polarisation beyond it. The motion and its forces are only those within the cell. By the forces that set off that motion, the phonons' mean energy is 19 meV, and so the Huang–Rhys factor is 168. That makes the band 0.57 eV wide at half its height in the cold, and 0.97 eV at 300 K. The two states' parabolas cross 0.00 eV up, which is the classical barrier to capture without light. Any error in HSE06's gap passes into these energies.", "That near the valence-band top, and at so high a charge, (+4/+3) may not lie in the gap at all, given the error of the correction for the cell's size.", "Each charge's spin was chosen in PBEsol, at a k-point that splits degenerate levels, so a higher one may be the true one. This Li has no valence electron left to give once the defect's charge is −4, so at 0 the further holes are on the host's atoms, some of which may have formed a new bond. Only the nearest neighbours are listed, so longer bonds may be left out.", "The charge 0 is stable by only 0.10 eV, which is within this method's error, so it may not be stable at all. In the study in r²SCAN, the last hole at a charge of +4 and +3 is bound hardly more deeply, if at all, than one that traps itself in the perfect crystal, which gains 0.76 eV with its self-interaction avoided. So it may belong or pass to the host, and those charges may not be stable. In such a compound of Nb and Ta, HSE06's gap may be too wide as well as too narrow, and the levels' depths err with it."]}, "run_times": {"this_property": ["Our DFT code, HSE06 single point with band energies (40 atoms, 3×3×3 k-mesh, bands at 6 k-points): 4.4 min on 16 vCPUs (AMD EPYC).", "Our DFT code, r²SCAN single point with band energies (40 atoms, 54 k-points, bands at 4 k-points): 17 s on 16 vCPUs (AMD EPYC).", "Our DFT code, r²SCAN DFPT Γ-point phonons, permittivity and Born charges with their ground state (40 atoms, 3×3×3 k-mesh, further k-points of its own for the field's response): 2.0 min on 16 vCPUs (AMD EPYC).", "pydefect, finite-size charge corrections, 79 runs: 1 to 5 s each on 4 vCPUs, summing to 3.1 min.", "Its runs, timed or not, include those on the perfect crystal, and the semilocal search for the defect's structures."]}}